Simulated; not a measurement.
{"formula": "Y2Ag3ScS6", "space_group": "C2/m", "property": "surface energy and band edges", "of": {"face": "(1 0 0)", "terminations": ["S, with AgSc at 0.19 Å beneath it as cut", "YS, with AgS at 0.12 Å beneath it as cut"]}, "method": {"name": "r²SCAN on a slab", "program": "dft"}, "notes": ["The cut breaks 5.7 Ag–S (2.41 to 2.47 Å), 2.9 Sc–S (2.59 Å) and 2.9 Y–S (2.70 Å) bonds per nm², for the two new faces together.", "The slab's two sides differ, so its energy and stress are their means, and any pair of numbers is in the order of the terminations.", "The slab is bare and stoichiometric. A learned potential (PET-OMat) chose its cut and starting positions, from which r²SCAN relaxed it, with its middle held.", "The remaining notes are on the crystal's structure and ground state.", "r²SCAN puts Cu's and Ag's filled d levels too high, so such a compound's gap is typically 0.6 to 1.1 eV too narrow, and can close."], "caution": "Some of these results are doubtful; see the notes after them.", "values": {"mean_surface_energy_J_per_m2": null, "ionisation_energy_eV": null, "electron_affinity_eV": null}, "structure": {"cell": {"a": 15.655, "b": 3.93, "c": 8.898, "beta": 104.52}, "sites": [["Ag", "2a", 0, 0, 0], ["Ag", "4i", 0.332, 0, 0.706], ["Y", "4i", 0.3379, 0, 0.1757], ["Sc", "2c", 0, 0, 0.5], ["S", "4i", 0.1584, 0, 0.0422], ["S", "4i", 0.1689, 0, 0.6191], ["S", "4i", 0.4871, 0, 0.6903]], "relaxed_in": "r²SCAN", "starting_structure": "a calculated one from the Alexandria database", "slab": {"atoms": 72, "thickness_A": 22.7, "surface_cell": {"a": 7.86, "b": 8.9, "gamma": 90.0}}}, "ground_state": {"method": "r²SCAN", "program": "dft", "energy_above_hull_meV_per_atom": 38, "magnetic_order": "none"}, "notes_on_the_results": {"notes": ["More than 3.5 Å below the face, neighbouring atoms move 0.9 Å against each other as the slab relaxes, so it may no longer be a piece of this crystal. So its figures are unreliable, and none is given as a value.", "The remaining notes are on the crystal's structure and ground state.", "The crystal's relaxation moved far from the starting structure."], "on_the_method": {"known_error": "None applies, since it gives no value."}}, "run_times": {"this_property": ["The learned potential PET-OMat, first guess at the structure, which DFT may not use (12 atoms): 14 s on 4 vCPUs (Intel Xeon).", "The learned potential PET-OMat, screening and relaxations of candidate slabs, 3 runs (at most 128 atoms): from 2.3 min (1 face) to 12 min (15 faces) on 16 vCPUs (AMD EPYC), summing to 18 min.", "r²SCAN relaxation in a fixed cell, 5 runs (cell with vacuum): from 30 s (36 atoms, 10 k-points, 10 steps) to 2.4 min (72 atoms, 6 k-points, 12 steps) on 16 vCPUs (AMD EPYC), summing to 7.7 min.", "r²SCAN single point, 8 runs: from 8 s (24 atoms, 24 k-points) to 45 s (72 atoms, 9 k-points, cell with vacuum) on 16 vCPUs (AMD EPYC), summing to 3.3 min.", "r²SCAN single point, 2 runs (12 atoms): 11 s (54 k-points) and 13 s (72 k-points) on 4 vCPUs (AMD EPYC).", "r²SCAN single point with band energies (84 atoms, 6 k-points, bands at 17 k-points, cell with vacuum): 82 s on 16 vCPUs (AMD EPYC).", "r²SCAN single point with band energies (12 atoms, 36 k-points, bands at 1 k-point): 9 s on 4 vCPUs (AMD EPYC).", "HSE06 single point with band energies (12 atoms, 36 k-points, bands at 5 k-points): 25 s on 16 vCPUs (AMD EPYC).", "Together these used 8.2 vCPU-hours.", "These runs were for 4 cuts of its faces together."]}}